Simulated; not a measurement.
{"formula": "ThRhGa", "space_group": "P-62m", "property": "shifts of the vibrations at Γ with pressure", "method": {"name": "harmonic modes at Γ, from force constants by perturbation theory in r²SCAN, in cells with 2% less and more volume, with the shape and atoms relaxed", "program": "The DFT code, with our own scripts for the modes and their slopes", "known_error": "In our only test on a metal, Sb, the slope was nearly twice the measured one, while in 14 insulators without moments, half of 62 measured slopes, all under 10 cm⁻¹ per GPa, were met within 0.4."}, "notes": ["A Grüneisen parameter is −d ln ν/d ln V, and a slope is that times the frequency over the bulk modulus, both at zero pressure and 0 K.", "In our tests, two codes' Grüneisen parameters differed by up to 0.15 for lines above 170 cm⁻¹, and mostly by up to 0.4 for those from 90 to 150, and none under 90 was compared. For a line near 90 cm⁻¹ that pressure softens fast, they were −5.9 and −4.4.", "In our tests on 20 non-magnetic metals in r²SCAN, 1.5 times the k-points along each axis changed the highest line's Grüneisen parameter by 3% or less in 18, and by 10 and 14% in the other two.", "The k-points can move a metal's low modes far: in our tests a denser mesh raised one by half in one metal, and made a large imaginary one real in another.", "The vibrations are calculated without spin–orbit coupling, which can shift them with such heavy atoms."], "caution": "Some of these results are doubtful; see the notes after them.", "structure": {"cell": {"a": 7.183, "c": 4.092}, "sites": [["Th", "3f", 0.4154, 0, 0], ["Rh", "1a", 0, 0, 0], ["Rh", "2d", "1/3", "2/3", 0.5], ["Ga", "3g", 0.7664, 0, 0.5]], "relaxed_in": "r²SCAN", "starting_structure": "a calculated one from the Materials Project"}, "values": {"highest_mode_slope_cm-1_per_GPa": 3.5, "highest_mode_gruneisen_parameter": 2.06, "least_gruneisen_parameter_of_modes_from_50_cm-1": 1.3, "modes": [{"frequency_cm-1": 75, "symmetry": "E″", "allowed_in": "Raman", "gruneisen_parameter": 2.5, "slope_cm-1_per_GPa": 1.5, "kinetic_energy_and_motion": "Th 100%"}, {"frequency_cm-1": 78, "symmetry": "E′", "allowed_in": "Raman and infrared", "gruneisen_parameter": 1.4, "slope_cm-1_per_GPa": 0.8, "kinetic_energy_and_motion": "Rh 50%, Th 35%"}, {"frequency_cm-1": 82, "symmetry": "A1′", "allowed_in": "Raman", "gruneisen_parameter": 2.2, "slope_cm-1_per_GPa": 1.4, "kinetic_energy_and_motion": "Th 92%"}, {"frequency_cm-1": 88, "symmetry": "A1″", "allowed_in": "neither Raman nor infrared", "gruneisen_parameter": 3.1, "slope_cm-1_per_GPa": 2.2, "kinetic_energy_and_motion": "Rh 100%"}, {"frequency_cm-1": 98, "symmetry": "E′", "allowed_in": "Raman and infrared", "gruneisen_parameter": 1.4, "slope_cm-1_per_GPa": 1.1, "kinetic_energy_and_motion": "Th 52%, Rh 37%"}, {"frequency_cm-1": 100, "symmetry": "A2″", "allowed_in": "infrared", "gruneisen_parameter": 2.5, "slope_cm-1_per_GPa": 2.0, "kinetic_energy_and_motion": "Rh 85%"}, {"frequency_cm-1": 107, "symmetry": "E′", "allowed_in": "Raman and infrared", "gruneisen_parameter": 2.8, "slope_cm-1_per_GPa": 2.4, "kinetic_energy_and_motion": "Rh 73%, Th 26%"}, {"frequency_cm-1": 109, "symmetry": "A2′", "allowed_in": "neither Raman nor infrared", "gruneisen_parameter": 1.3, "slope_cm-1_per_GPa": 1.1, "kinetic_energy_and_motion": "Ga 51%, Th 49%"}, {"frequency_cm-1": 118, "symmetry": "E′", "allowed_in": "Raman and infrared", "gruneisen_parameter": 3.2, "slope_cm-1_per_GPa": 3.1, "kinetic_energy_and_motion": "Rh 85%"}, {"frequency_cm-1": 121, "symmetry": "A2″", "allowed_in": "infrared", "gruneisen_parameter": 2.4, "slope_cm-1_per_GPa": 2.3, "kinetic_energy_and_motion": "Rh 43%, Th 40%, Ga 16%"}, {"frequency_cm-1": 144, "symmetry": "E′", "allowed_in": "Raman and infrared", "gruneisen_parameter": 2.1, "slope_cm-1_per_GPa": 2.5, "kinetic_energy_and_motion": "Ga 71%, Th 15%"}, {"frequency_cm-1": 155, "symmetry": "A2′", "allowed_in": "neither Raman nor infrared", "gruneisen_parameter": 1.6, "slope_cm-1_per_GPa": 1.9, "kinetic_energy_and_motion": "Th 51%, Ga 49%"}, {"frequency_cm-1": 159, "symmetry": "E′", "allowed_in": "Raman and infrared", "gruneisen_parameter": 2.4, "slope_cm-1_per_GPa": 3.1, "kinetic_energy_and_motion": "Ga 80%, Rh 17%"}, {"frequency_cm-1": 161, "symmetry": "E″", "allowed_in": "Raman", "gruneisen_parameter": 1.9, "slope_cm-1_per_GPa": 2.5, "kinetic_energy_and_motion": "Ga 100%"}, {"frequency_cm-1": 179, "symmetry": "A1′", "allowed_in": "Raman", "gruneisen_parameter": 2.55, "slope_cm-1_per_GPa": 3.6, "kinetic_energy_and_motion": "Ga 92%"}, {"frequency_cm-1": 210, "symmetry": "A2″", "allowed_in": "infrared", "gruneisen_parameter": 2.06, "slope_cm-1_per_GPa": 3.5, "kinetic_energy_and_motion": "Ga 52%, Rh 47%"}], "bulk_modulus_GPa": 125, "percent_change_of_axes_for_1_percent_of_volume": {"a": 0.44, "c": 0.12}}, "ground_state": {"method": "r²SCAN", "program": "dft", "energy_above_hull_meV_per_atom": 0, "magnetic_order": "none"}, "notes_on_the_results": {"notes": ["If it's really a metal, free electrons largely hide the infrared lines.", "A separate calculation of its harmonic spectrum, by frozen waves, found no imaginary mode at its own wavevectors."]}, "run_times": {"this_property": ["r²SCAN relaxation in a fixed cell, 5 runs (9 atoms, 588 k-points): from 11 s (1 step) to 42 s (4 steps) on 16 vCPUs, summing to 2.1 min.", "r²SCAN DFPT Γ-point phonons with their ground state, 3 runs (9 atoms, 588 k-points): 13 to 32 min each on 16 vCPUs, summing to 68 min.", "Together these used 19 vCPU-hours."]}}